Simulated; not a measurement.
{"formula": "C12H13CuNO3", "space_group": "P-1", "property": "electric field gradients and quadrupole couplings", "method": {"name": "r²SCAN+rVV10", "program": "dft", "known_error": "In our tests on 74 crystals, none a known magnet or with a U, 83 quadrupole couplings lay typically 10% from the measured ones, but small ones can be far off, and in four salts with nearly degenerate d orbitals Fe's Mössbauer splittings were mostly 1.6 to 3 times too large."}, "notes": ["The gradients are for atoms at rest. Vzz is the tensor's principal value of largest size. A coupling is the size of eQVzz/h, for the isotope's tabulated quadrupole moment Q (Stone, IAEA, INDC(NDS)-0833, 2021). A site's number counts its element's sites in the structure's order.", "The gradients are those of the magnetic state, whose order, uneven filling of the orbitals or slight distortion can give a site a gradient or an asymmetry that the structure's symmetry forbids. Where it makes a site's atoms differ, the largest is given. An NQR line leaves out the hyperfine field of that order, which would split it.", "Our tests had no ²H, and no ¹⁴N in a molecule. Where water or a CH₃, NH₃ or NH₄ group turns, a measured coupling is an average, and can be far smaller.", "The remaining notes are on the crystal's structure and ground state.", "r²SCAN binds monovalent Cu in oxides too weakly against divalent Cu and the metal, by about 0.1 eV for each Cu atom in our test against measurement. So it makes Cu₂O unstable against CuO and Cu, though the real one is stable.", "Without a U, the gap in r²SCAN+rVV10 of a compound with moments on an open d shell can be several times too narrow.", "r²SCAN+rVV10 can choose the wrong magnetic order, or give one to a crystal that really has none."], "caution": "Some of these results are doubtful; see the notes after them.", "values": {"sites": {"N": {"Vzz_1e21_V_per_m2": -8.29, "asymmetry": 0.28, "isotope": "14N", "quadrupole_coupling_size_MHz": 4.1, "highest_NQR_line_MHz": 3.36}, "H1": {"Vzz_1e21_V_per_m2": 2.78, "asymmetry": 0.06, "isotope": "2H", "quadrupole_coupling_size_MHz": 0.192, "highest_NQR_line_MHz": 0.147}, "H2": {"Vzz_1e21_V_per_m2": 3.01, "asymmetry": 0.13, "isotope": "2H", "quadrupole_coupling_size_MHz": 0.208, "highest_NQR_line_MHz": 0.163}, "H3": {"Vzz_1e21_V_per_m2": 2.95, "asymmetry": 0.14, "isotope": "2H", "quadrupole_coupling_size_MHz": 0.204, "highest_NQR_line_MHz": 0.16}, "H4": {"Vzz_1e21_V_per_m2": 2.85, "asymmetry": 0.04, "isotope": "2H", "quadrupole_coupling_size_MHz": 0.197, "highest_NQR_line_MHz": 0.15}, "H5": {"Vzz_1e21_V_per_m2": 2.78, "asymmetry": 0.03, "isotope": "2H", "quadrupole_coupling_size_MHz": 0.192, "highest_NQR_line_MHz": 0.145}, "H6": {"Vzz_1e21_V_per_m2": 2.72, "asymmetry": 0.07, "isotope": "2H", "quadrupole_coupling_size_MHz": 0.188, "highest_NQR_line_MHz": 0.144}, "H7": {"Vzz_1e21_V_per_m2": 2.77, "asymmetry": 0.07, "isotope": "2H", "quadrupole_coupling_size_MHz": 0.192, "highest_NQR_line_MHz": 0.147}, "H8": {"Vzz_1e21_V_per_m2": 2.79, "asymmetry": 0.03, "isotope": "2H", "quadrupole_coupling_size_MHz": 0.193, "highest_NQR_line_MHz": 0.146}, "H9": {"Vzz_1e21_V_per_m2": 2.82, "asymmetry": 0.03, "isotope": "2H", "quadrupole_coupling_size_MHz": 0.195, "highest_NQR_line_MHz": 0.148}, "H10": {"Vzz_1e21_V_per_m2": 2.85, "asymmetry": 0.04, "isotope": "2H", "quadrupole_coupling_size_MHz": 0.197, "highest_NQR_line_MHz": 0.15}, "H11": {"Vzz_1e21_V_per_m2": 2.88, "asymmetry": 0.05, "isotope": "2H", "quadrupole_coupling_size_MHz": 0.199, "highest_NQR_line_MHz": 0.151}, "H12": {"Vzz_1e21_V_per_m2": 2.81, "asymmetry": 0.04, "isotope": "2H", "quadrupole_coupling_size_MHz": 0.194, "highest_NQR_line_MHz": 0.148}, "H13": {"Vzz_1e21_V_per_m2": 2.72, "asymmetry": 0.03, "isotope": "2H", "quadrupole_coupling_size_MHz": 0.188, "highest_NQR_line_MHz": 0.142}, "Cu": {"Vzz_1e21_V_per_m2": -13.8, "asymmetry": 0.3, "Vzz_axis": "at 82° to its shortest bond (to O)", "isotope": "63Cu", "quadrupole_coupling_size_MHz": 73.5, "highest_NQR_line_MHz": 37.3}, "C1": {"Vzz_1e21_V_per_m2": 0.29, "asymmetry": 0.71}, "C2": {"Vzz_1e21_V_per_m2": -3.89, "asymmetry": 0.74}, "C3": {"Vzz_1e21_V_per_m2": 2.98, "asymmetry": 0.67}, "C4": {"Vzz_1e21_V_per_m2": 3.66, "asymmetry": 0.81}, "C5": {"Vzz_1e21_V_per_m2": -0.3, "asymmetry": 0.64}, "C6": {"Vzz_1e21_V_per_m2": 0.67, "asymmetry": 0.47}, "C7": {"Vzz_1e21_V_per_m2": 3.26, "asymmetry": 0.07}, "C8": {"Vzz_1e21_V_per_m2": 3.67, "asymmetry": 0.81}, "C9": {"Vzz_1e21_V_per_m2": 2.96, "asymmetry": 0.69}, "C10": {"Vzz_1e21_V_per_m2": 0.65, "asymmetry": 0.34}, "C11": {"Vzz_1e21_V_per_m2": 4.19, "asymmetry": 0.08}, "C12": {"Vzz_1e21_V_per_m2": 3.04, "asymmetry": 0.12}, "O1": {"Vzz_1e21_V_per_m2": 10.9, "asymmetry": 0.27, "isotope": "17O", "quadrupole_coupling_size_MHz": 6.73, "highest_NQR_line_MHz": 1.99}, "O2": {"Vzz_1e21_V_per_m2": 11.0, "asymmetry": 0.83, "isotope": "17O", "quadrupole_coupling_size_MHz": 6.8, "highest_NQR_line_MHz": 1.85}, "O3": {"Vzz_1e21_V_per_m2": 11.0, "asymmetry": 0.79, "isotope": "17O", "quadrupole_coupling_size_MHz": 6.79, "highest_NQR_line_MHz": 1.86}}}, "structure": {"cell": {"a": 8.342, "b": 8.756, "c": 9.013, "alpha": 68.02, "beta": 84.15, "gamma": 67.17}, "sites": [["N", "2i", 0.1345, 0.2241, 0.2737], ["H", "2i", -0.0239, 0.4773, 0.1374], ["H", "2i", 0.0371, 0.3052, 0.7786], ["H", "2i", 0.1736, 0.4876, 0.4283], ["H", "2i", 0.213, 0.1335, 0.006], ["H", "2i", 0.2192, 0.9128, 0.1017], ["H", "2i", 0.2193, 0.5846, 0.0402], ["H", "2i", 0.3117, 0.9762, 0.405], ["H", "2i", 0.3856, 0.9509, 0.9748], ["H", "2i", 0.3882, 0.2814, 0.8035], ["H", "2i", 0.3855, 0.2628, 0.6133], ["H", "2i", 0.4298, 0.9383, 0.6722], ["H", "2i", 0.4746, 0.6308, 0.8578], ["H", "2i", 0.4697, 0.6532, 0.3417], ["Cu", "2i", 0.0945, 0.8576, 0.6562], ["C", "2i", 0.0436, 0.1937, 0.7501], ["C", "2i", 0.0558, 0.7646, 0.3876], ["C", "2i", 0.1107, 0.3897, 0.1748], ["C", "2i", 0.1468, 0.0244, 0.8524], ["C", "2i", 0.1648, 0.587, 0.4758], ["C", "2i", 0.246, 1.0067, 0.992], ["C", "2i", 0.2461, 0.4487, 0.1217], ["C", "2i", 0.2678, 0.5307, 0.6128], ["C", "2i", 0.2974, 0.1103, 0.3262], ["C", "2i", 0.3997, 0.343, 0.675], ["C", "2i", 0.4149, 0.3301, 0.1772], ["C", "2i", 0.4405, 0.158, 0.2821], ["O", "2i", 0.0518, 0.8924, 0.432], ["O", "2i", 0.1698, 0.8755, 0.8404], ["O", "2i", 0.2653, 0.624, 0.6951]], "relaxed_in": "r²SCAN+rVV10", "starting_structure": "a measured one from the Crystallography Open Database"}, "ground_state": {"method": "r²SCAN+rVV10", "program": "dft", "energy_above_hull_meV_per_atom": 204, "magnetic_order": "antiferromagnetic"}, "notes_on_the_results": {"notes": ["By Löwdin's projections, Cu's d orbitals hold 9.30 electrons, and dxy + dx²−y² − (dxz + dyz)/2 − dz² is −0.57, with z along the axis of Vzz. These counts move charge from anions to cations, so they compare only between sites with like neighbours, and to about 0.03 electron. A positive imbalance makes Vzz more positive, but uneven p orbitals, which aren't counted, often outweigh it.", "Where the asymmetry is near 1, Vzz's sign and axis say little.", "The remaining notes are on the crystal's structure and ground state.", "Its volume ends 5% smaller than in the measured structure from which it began. The calculation leaves out thermal and zero-point expansion."]}, "run_times": {"this_property": ["r²SCAN+rVV10 single point with electric field gradients (60 atoms, 80 k-points, spin-polarised): 2.1 min on 16 vCPUs (AMD EPYC).", "r²SCAN+rVV10 single point (60 atoms, 80 k-points, spin-polarised): 2.8 min on 16 vCPUs (AMD EPYC).", "Together these used 79 vCPU-minutes."]}}